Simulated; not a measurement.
{"material": "amorphous SiO₂/largely crystalline HfO₂ with an oxide layer of 75% Pr and 25% P", "family": "dipole layers between amorphous silica and largely crystalline hafnia", "design": {"dopant": "Pr", "codopant": "P", "share": 25}, "added_cations_1e14_per_cm2": {"P": 1.81, "Pr": 5.44}, "method": "Learned potentials made this structure. NEP89 quenched the two films, and PET-MAD relaxed them, and then, with every mass set to 25 u, melted the middle of the stack at 5000 K, held it at 3200 K for 4.5 ps, cooled it to 1400 K in 9 ps and then to 100 K, and relaxed it. r²SCAN in our DFT code at 500 eV (PAW, Γ point, dipole correction) then relaxed it for up to 12 steps, towards 0.12 eV/Å. Atoms tagged 0 stayed where the potentials put them, and those tagged 2 moved as one body. The undoped stacks' and crystalline oxides' values were calculated beforehand in our DFT code, with the same PAW files. A threshold shift is the vacuum step of a blank, which is the same stack with a layer of HfO₂, less this stack's. The learned potential is poor for open 4f shells, so it melted La in place of Pr, and only the DFT relaxation tells the two apart. There Pr is trivalent, with its 4f electrons held in the core, so their levels are left out of the gap. In trials with P alone, no chain of bonds joined the silica to the hafnia in 3 of 16 cells. The shift of such a cell is that of two separate faces with the oxide between them, and not of a bonded gate stack.", "check_against_measurements": "This method missed its check: for six elements, differences between mean shifts were 0.32 V off, where 0.25 was allowed and predicting no change gives 0.44. That supports a large change's direction, and not its size. The other quantities are unchecked. No measured shift was compared for P. No measured shift was compared for Pr.", "limits": "There is no silicon channel, gate metal or fixed charge, and the layer was put at the interface by hand. The potentials have no explicit long-range electrostatics. PET-MAD's energies favour large dipoles more than r²SCAN's do, so it probably exaggerates differences between layers. The slab's free faces can set its gap. The melt's height is fixed by an assumed volume for each oxide, which the added thickness mostly repeats.", "note": "This is one small glass. Its step scatters from glass to glass by 0.6 to 1.2 V, depending on the layer, so only the mean of many is a prediction. A state's shares are as our DFT code divides it among the atoms, and another division would give other shares.", "caution": "Some of these results are doubtful; see the notes after them.", "zero_of_the_shifts": "The blank only adds HfO₂ to HfO₂, which should shift nothing, yet its vacuum step lies 0.26 ± 0.05 V from that of the stack with no layer, for an unknown cause. So the zero of these shifts is unsure by about that much, and those from the blank were mostly more negative than the measured ones.", "threshold_shift_of_all_cells_V": {"mean": -0.484, "standard_error": 0.085, "cells": 127, "mean_from_the_stack_with_no_layer": -0.223}, "r2SCAN": {"vacuum_step_hafnia_less_silica_eV": -0.963, "slab_gap_eV": 4.053, "highest_filled_state_shares": {"O": 0.95, "Si": 0.03, "Hf": 0.0, "Pr": 0.02, "P": 0.0}, "lowest_empty_state_shares": {"O": 0.43, "Si": 0.02, "Hf": 0.53, "Pr": 0.02, "P": 0.0}, "threshold_shift_V": -0.878, "largest_force_left_eV_per_angstrom": 0.084, "dopants": {"P": {"effective_coordination_number": 3.94, "oxygen_bond_angstrom": 1.535, "share_of_its_oxygens_on_Si": 0.12, "share_of_its_oxygens_on_Hf": 0.38}, "Pr": {"effective_coordination_number": 6.15, "oxygen_bond_angstrom": 2.448, "share_of_its_oxygens_on_Si": 0.52, "share_of_its_oxygens_on_Hf": 0.41}}, "Si_O_Si_bridges": 42, "oxygens_on_one_Si": 13, "O_O_bonds": 0}, "structure_from_the_learned_potentials": {"cell_angstrom": [10.5, 10.5, 30.0], "elements": "O Si O Si O O Si Si O Si O Si O O O O Si O O O O Si Si O O O Si O O O O O Si O O O O Si O O O O Si O O Si Si Si O O O Si O O Si O O O O O O Si Si O O O O O Si Si Si Si O Hf O O Hf O O O Hf Hf O O O Hf O Hf O Hf O O Hf O O O O Hf O O O O O Hf Hf O O Hf Hf O O Hf Hf O Hf O O Hf O O O O O O O O Hf O Hf O Hf O O O O O O Hf O O O Hf Hf Hf Pr O O Pr O O O O O O O O P Pr O Pr Pr P O O O Pr", "tags": "0011100001111100010101111001100101010111011010111111001101100000000000111122222221121211112122221211111121212222222221211112222111221212111121111111111111111111111111", "positions_angstrom": [[10.264, 2.8, 5.543], [2.263, 7.018, 7.088], [5.054, 5.399, 12.738], [6.177, 9.281, 12.707], [3.928, 9.103, 9.925], [3.798, 2.827, 8.333], [10.419, 5.594, 7.583], [8.931, 3.667, 6.052], [3.517, 6.931, 6.085], [6.071, 8.472, 16.822], [4.622, 1.227, 10.219], [3.83, 2.621, 9.936], [8.041, 4.172, 11.597], [5.446, 7.874, 13.058], [2.628, 7.058, 8.668], [5.298, 7.05, 7.909], [6.586, 6.3, 8.501], [2.024, 2.505, 13.423], [7.691, 7.498, 8.566], [9.023, 6.42, 10.548], [1.378, 5.684, 6.905], [1.75, 3.189, 12.014], [5.144, 6.616, 14.128], [9.116, 2.434, 10.014], [0.466, 0.183, 11.212], [4.754, 1.205, 6.391], [3.985, 2.627, 6.728], [6.081, 9.708, 11.107], [2.555, 4.682, 12.272], [5.816, 10.239, 8.362], [1.142, 0.468, 6.174], [5.754, 5.315, 15.029], [9.658, 3.0, 8.614], [3.525, 6.441, 14.459], [2.437, 2.69, 6.18], [5.155, 5.789, 18.783], [10.167, 6.987, 8.36], [7.739, 5.689, 11.16], [4.447, 4.01, 10.555], [5.423, 10.447, 13.591], [7.506, 3.908, 5.266], [1.548, 8.351, 10.65], [5.129, 10.2, 9.901], [3.308, 9.922, 7.484], [0.212, 3.608, 11.725], [5.055, 7.336, 6.321], [0.569, 9.572, 10.095], [9.084, 7.536, 9.381], [6.529, 5.804, 10.077], [8.813, 2.077, 12.777], [9.535, 8.953, 9.958], [3.994, 5.217, 11.557], [1.452, 8.335, 6.58], [1.031, 9.946, 8.58], [2.959, 7.822, 10.046], [2.377, 2.537, 10.661], [5.306, 8.948, 6.098], [3.601, 6.654, 10.951], [7.719, 9.341, 13.058], [5.923, 6.235, 5.456], [10.247, 4.506, 8.766], [1.723, 9.815, 7.158], [6.281, 4.722, 6.027], [6.855, 5.044, 7.516], [4.933, 3.802, 6.099], [8.547, 2.899, 7.435], [9.44, 5.187, 6.362], [0.447, 2.175, 8.028], [0.943, 2.064, 6.459], [4.836, 10.209, 7.056], [5.564, 1.296, 14.417], [9.214, 3.001, 11.543], [0.676, 7.785, 20.855], [0.61, 9.288, 19.523], [0.596, 6.418, 24.671], [0.591, 8.859, 24.732], [9.345, 2.471, 24.31], [2.342, 6.467, 22.712], [4.091, 6.416, 24.669], [2.343, 1.219, 22.728], [2.342, 7.713, 24.301], [4.125, 4.04, 19.247], [3.974, 7.753, 20.921], [9.342, 9.192, 22.919], [5.404, 3.015, 18.005], [5.845, 2.471, 24.31], [4.156, 0.102, 21.114], [5.813, 1.328, 17.137], [7.607, 6.452, 12.613], [2.316, 6.578, 20.569], [5.839, 6.471, 22.711], [4.08, 5.215, 21.056], [0.595, 5.054, 23.194], [2.343, 3.937, 22.913], [7.594, 8.859, 24.734], [0.593, 3.616, 24.728], [0.31, 9.167, 17.54], [9.342, 7.715, 24.302], [1.933, 8.23, 15.76], [4.688, 8.721, 17.691], [7.56, 0.02, 21.032], [6.899, 1.62, 15.391], [4.233, 2.612, 20.702], [9.488, 6.489, 20.556], [4.093, 10.306, 23.21], [0.55, 0.119, 21.088], [9.346, 6.467, 22.715], [8.635, 6.306, 16.896], [7.594, 10.307, 23.212], [5.844, 3.942, 22.915], [7.594, 1.174, 24.687], [2.343, 2.469, 24.31], [0.593, 10.306, 23.211], [9.347, 3.937, 22.911], [7.596, 5.053, 23.191], [0.596, 1.172, 24.687], [4.091, 8.858, 24.73], [9.276, 1.488, 20.639], [4.094, 1.172, 24.686], [6.861, 9.911, 17.006], [7.594, 5.77, 20.95], [9.878, 7.678, 13.191], [2.593, 2.759, 18.789], [5.844, 9.196, 22.923], [7.596, 3.616, 24.725], [5.844, 1.223, 22.728], [5.842, 7.714, 24.301], [2.49, 5.36, 18.875], [7.63, 9.523, 19.121], [1.944, 4.884, 16.017], [4.093, 5.053, 23.193], [2.342, 9.192, 22.919], [9.244, 0.337, 19.019], [9.344, 1.218, 22.729], [0.44, 2.53, 20.187], [7.591, 6.419, 24.665], [5.761, 0.428, 19.015], [2.309, 1.557, 20.485], [0.603, 5.266, 20.992], [2.376, 8.023, 19.002], [4.092, 3.614, 24.726], [5.943, 1.523, 20.716], [4.069, 9.249, 19.59], [5.728, 6.573, 20.549], [3.414, 6.771, 17.013], [5.43, 7.751, 15.545], [9.632, 5.81, 18.624], [7.48, 3.877, 14.376], [8.045, 7.028, 14.938], [5.402, 2.649, 13.587], [10.326, 7.195, 16.123], [7.209, 7.57, 17.599], [8.492, 4.473, 16.383], [4.449, 1.32, 15.679], [10.422, 9.604, 15.156], [2.363, 0.01, 19.25], [0.499, 8.633, 16.144], [1.272, 6.289, 14.151], [7.603, 2.581, 20.445], [9.67, 10.347, 13.072], [3.596, 3.749, 14.644], [8.785, 6.726, 13.646], [9.088, 8.302, 19.666], [9.496, 5.354, 13.816], [6.135, 8.44, 19.952], [0.723, 4.005, 18.279]]}, "structure_after_r2SCAN": {"cell_angstrom": [10.5, 10.5, 30.0], "elements": "O Si O Si O O Si Si O Si O Si O O O O Si O O O O Si Si O O O Si O O O O O Si O O O O Si O O O O Si O O Si Si Si O O O Si O O Si O O O O O O Si Si O O O O O Si Si Si Si O Hf O O Hf O O O Hf Hf O O O Hf O Hf O Hf O O Hf O O O O Hf O O O O O Hf Hf O O Hf Hf O O Hf Hf O Hf O O Hf O O O O O O O O Hf O Hf O Hf O O O O O O Hf O O O Hf Hf Hf Pr O O Pr O O O O O O O O P Pr O Pr Pr P O O O Pr", "tags": "0011100001111100010101111001100101010111011010111111001101100000000000111122222221121211112122221211111121212222222221211112222111221212111121111111111111111111111111", "positions_angstrom": [[10.264, 2.8, 5.543], [2.263, 7.018, 7.088], [4.996, 5.385, 12.714], [6.118, 9.256, 12.682], [3.896, 9.134, 9.904], [3.798, 2.827, 8.333], [10.419, 5.594, 7.583], [8.931, 3.667, 6.052], [3.517, 6.931, 6.085], [6.037, 8.49, 16.723], [4.626, 1.24, 10.218], [3.826, 2.627, 9.932], [8.043, 4.161, 11.607], [5.366, 7.857, 13.021], [2.628, 7.058, 8.668], [5.298, 7.05, 7.909], [6.586, 6.3, 8.501], [2.073, 2.548, 13.393], [7.691, 7.498, 8.566], [9.026, 6.389, 10.529], [1.378, 5.684, 6.905], [1.746, 3.205, 11.989], [5.144, 6.585, 14.097], [9.092, 2.425, 10.0], [0.457, 0.208, 11.18], [4.754, 1.205, 6.391], [3.985, 2.627, 6.728], [6.056, 9.687, 11.084], [2.5, 4.732, 12.214], [5.816, 10.239, 8.362], [1.142, 0.468, 6.174], [5.856, 5.291, 14.926], [9.658, 3.0, 8.614], [3.54, 6.327, 14.493], [2.437, 2.69, 6.18], [5.06, 5.89, 18.592], [10.167, 6.987, 8.36], [7.736, 5.673, 11.141], [4.424, 4.03, 10.532], [5.378, 10.448, 13.544], [7.506, 3.908, 5.266], [1.534, 8.351, 10.646], [5.114, 10.212, 9.891], [3.308, 9.922, 7.484], [0.196, 3.586, 11.715], [5.055, 7.336, 6.321], [0.564, 9.575, 10.09], [9.085, 7.528, 9.382], [6.525, 5.78, 10.064], [8.798, 2.042, 12.752], [9.53, 8.944, 9.968], [3.956, 5.236, 11.517], [1.452, 8.335, 6.58], [1.031, 9.946, 8.58], [2.948, 7.844, 10.034], [2.367, 2.548, 10.64], [5.306, 8.948, 6.098], [3.615, 6.69, 10.934], [7.648, 9.276, 13.054], [5.923, 6.235, 5.456], [10.247, 4.506, 8.766], [1.723, 9.815, 7.158], [6.281, 4.722, 6.027], [6.855, 5.044, 7.516], [4.933, 3.802, 6.099], [8.547, 2.899, 7.435], [9.44, 5.187, 6.362], [0.447, 2.175, 8.028], [0.943, 2.064, 6.459], [4.836, 10.209, 7.056], [5.548, 1.339, 14.292], [9.204, 2.979, 11.527], [0.619, 7.902, 20.698], [0.551, 9.388, 19.364], [0.53, 6.548, 24.497], [0.525, 8.99, 24.558], [9.28, 2.602, 24.136], [2.276, 6.597, 22.538], [4.026, 6.547, 24.495], [2.277, 1.349, 22.554], [2.276, 7.843, 24.127], [4.031, 4.127, 19.079], [3.915, 7.842, 20.757], [9.276, 9.322, 22.745], [5.336, 3.088, 17.853], [5.779, 2.602, 24.136], [4.108, 0.205, 20.951], [5.763, 1.4, 17.008], [7.573, 6.466, 12.569], [2.242, 6.67, 20.398], [5.774, 6.601, 22.538], [4.011, 5.312, 20.873], [0.529, 5.184, 23.02], [2.277, 4.067, 22.739], [7.528, 8.99, 24.56], [0.528, 3.746, 24.555], [0.355, 9.293, 17.363], [9.277, 7.845, 24.129], [1.896, 8.257, 15.552], [4.644, 8.769, 17.562], [7.494, 0.128, 20.863], [6.882, 1.658, 15.283], [4.155, 2.714, 20.531], [9.442, 6.584, 20.398], [4.027, 10.436, 23.036], [0.479, 0.249, 20.911], [9.28, 6.597, 22.541], [8.615, 6.337, 16.792], [7.528, 10.438, 23.039], [5.779, 4.072, 22.741], [7.529, 1.304, 24.513], [2.278, 2.599, 24.136], [0.527, 10.436, 23.037], [9.281, 4.068, 22.737], [7.531, 5.184, 23.018], [0.531, 1.302, 24.513], [4.025, 8.988, 24.557], [9.206, 1.605, 20.449], [4.029, 1.302, 24.512], [6.798, 9.947, 16.865], [7.534, 5.869, 20.777], [9.864, 7.689, 13.104], [2.532, 2.841, 18.593], [5.778, 9.326, 22.749], [7.531, 3.746, 24.551], [5.778, 1.353, 22.554], [5.777, 7.844, 24.127], [2.405, 5.448, 18.695], [7.58, 9.601, 18.982], [1.825, 4.871, 15.909], [4.027, 5.183, 23.02], [2.276, 9.322, 22.746], [9.179, 0.413, 18.851], [9.278, 1.348, 22.555], [0.342, 2.635, 19.927], [7.526, 6.549, 24.491], [5.675, 0.494, 18.858], [2.21, 1.676, 20.289], [0.552, 5.394, 20.871], [2.316, 8.116, 18.842], [4.027, 3.745, 24.552], [5.86, 1.621, 20.545], [4.016, 9.342, 19.449], [5.666, 6.66, 20.374], [3.351, 6.867, 16.937], [5.393, 7.7, 15.488], [9.661, 5.893, 18.48], [7.544, 3.829, 14.298], [8.046, 7.075, 14.868], [5.445, 2.678, 13.438], [10.305, 7.267, 16.034], [7.186, 7.606, 17.5], [8.645, 4.483, 16.306], [4.415, 1.437, 15.538], [10.397, 9.672, 15.01], [2.308, 0.105, 19.102], [0.484, 8.7, 15.988], [1.24, 6.292, 14.109], [7.519, 2.669, 20.243], [9.593, 10.294, 12.97], [3.662, 3.809, 14.546], [8.769, 6.748, 13.576], [9.047, 8.379, 19.485], [9.475, 5.374, 13.743], [6.09, 8.52, 19.818], [0.646, 4.09, 17.924]]}, "notes_on_the_results": {"known_limit": "Where our DFT code holds a lanthanide's 4f shell in the core, it uses pslibrary's PAW files with an added f projector. That projector was set by agreement with VASP, so a repeat in VASP isn't wholly independent. "}, "run_times": ["melt and quench of 2 cells with the learned potential PET-MAD, 64 runs (166 atoms): 2,110 to 5,185 s each on 4 vCPUs (AMD EPYC, Intel Xeon).", "r²SCAN relaxation in our DFT code, 127 runs (166 atoms): 153 to 1,042 s each on 16 vCPUs (AMD EPYC, Intel Xeon).", "HSE06 single point in our DFT code, 4 runs (166 atoms): 473 to 722 s each on 16 vCPUs (AMD EPYC)."]}